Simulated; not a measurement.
{"formula": "Y2RuZn4", "space_group": "P4/nmm", "property": "surface energy and work function", "of": {"face": "(0 0 1)", "terminations": ["Y, with 4 Zn at 0.34 Å beneath it as cut", "2 Y, with Y at 1.21 Å beneath it as cut"]}, "method": {"name": "r²SCAN on a slab", "program": "dft", "known_error": "In our r²SCAN tests, work functions were 0.2 eV too low on average and up to 0.7 (37 faces of 16 crystals), and five elements' mean surface energies within 21% of measurement; compounds' are untested."}, "notes": ["The surface stress is rough: in our test on one face of a metal, it went from 0.8 to 1.9 N/m with the mesh and the thickness.", "The cut breaks 33.5 Y–Zn (2.96 to 3.32 Å), 8.4 Y–Y (3.66 Å) and 4.2 Y–Ru (2.64 Å) bonds per nm², for the two new faces together.", "The slab's two sides differ, so its energy and stress are their means, and any pair of numbers is in the order of the terminations.", "The slab is bare and stoichiometric. A learned potential (PET-OMat) chose its cut and starting positions, from which r²SCAN relaxed it, with its middle held. A reconstruction may have been missed, and no other thickness was tried."], "values": {"mean_surface_energy_J_per_m2": 1.33, "work_function_eV": [3.86, 2.67], "mean_tensile_surface_stress_averaged_over_directions_N_per_m": 2.1, "outer_atoms_move_out_from_slab_middle_A": [{"Y": -0.19}, {"Y": -0.09}]}, "structure": {"origin_choice": 2, "cell": {"a": 6.907, "c": 5.285}, "sites": [["Y", "2a", 0.75, 0.25, 0], ["Y", "2c", 0.25, 0.25, 0.2298], ["Ru", "2b", 0.75, 0.25, 0.5], ["Zn", "8j", 0.0636, 0.0636, 0.7051]], "relaxed_in": "r²SCAN", "starting_structure": "a calculated one, made by putting other elements into a structure from the Materials Project or the Crystallography Open Database and relaxing it with the learned potential PET-OMat", "slab": {"atoms": 28, "thickness_A": 10.6, "surface_cell": {"a": 6.91, "b": 6.91, "gamma": 90.0}}}, "ground_state": {"method": "r²SCAN", "program": "dft", "energy_above_hull_meV_per_atom": 0, "magnetic_order": "none"}, "notes_on_the_results": {"notes": ["Another cut of this face gives 1.35 J/m²."]}, "run_times": {"this_property": ["The learned potential PET-OMat, first guess at the structure, which DFT may not use (14 atoms): 12 s on 4 vCPUs (AMD EPYC).", "The learned potential PET-OMat, screening and relaxations of candidate slabs, 3 runs (at most 112 atoms): from 56 s (1 face) to 4.8 min (14 faces) on 16 vCPUs, summing to 7.1 min.", "r²SCAN relaxation in a fixed cell, 5 runs (cell with vacuum): from 30 s (28 atoms, 42 k-points, 6 steps) to 3.0 min (42 atoms, 28 k-points, 6 steps) on 16 vCPUs, summing to 6.6 min.", "r²SCAN single point, 9 runs: from 16 s (14 atoms, 832 k-points) to 3.3 min (42 atoms, 66 k-points, cell with vacuum) on 16 vCPUs, summing to 9.8 min.", "Together these used 6.3 vCPU-hours.", "These runs were for 5 cuts of its faces together."]}}